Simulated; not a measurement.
{"formula": "ScRhTe", "space_group": "F-43m", "property": "surface energy and band edges", "of": {"face": "(1 0 0)", "termination": "half a plane of Rh, with ScTe at 1.57 Å beneath it as cut"}, "method": {"name": "r²SCAN on a slab, with HSE06 for the band edges that are marked so", "program": "dft", "known_error": "In our tests on ten faces, ionisation energies were on average 0.4 eV off in HSE06 and 0.8 in r²SCAN, and up to 1.1 and 1.7 too low (MgO), and seven faces' affinities 0.3 and 0.4 eV off on average, and up to 0.9 and 1.2; the surface energy is untested."}, "notes": ["The band edges are the crystal's own, and leave out the face's states in the gap.", "The cut leaves half of one plane on each side, and a face that ends in a whole plane can have very different values.", "The cut breaks 10.2 Rh–Te (2.72 Å), 10.2 Sc–Rh (2.72 Å) and 10.2 Sc–Te (3.14 Å) bonds per nm², for the two new faces together.", "The slab is bare and stoichiometric. A learned potential (PET-OMat) chose its cut and starting positions, from which r²SCAN relaxed it, with its middle held. A reconstruction may have been missed.", "The values leave out spin–orbit coupling."], "caution": "The crystal's structure or ground state is in some doubt; see the notes after the results.", "values": {"surface_energy_J_per_m2": 1.17, "ionisation_energy_eV": 3.71, "electron_affinity_eV": 2.87, "ionisation_energy_hse06_eV": 3.77, "electron_affinity_hse06_eV": 2.78, "gap_at_face_eV": 0.46, "empty_surface_states_below_conduction_bottom_eV": 0.37, "tensile_surface_stress_averaged_over_directions_N_per_m": 0.5, "outer_atoms_move_out_from_slab_middle_A": {"Rh": -0.44}}, "structure": {"cell": {"a": 6.276}, "sites": [["Sc", "4a", 0, 0, 0], ["Rh", "4c", 0.25, 0.25, 0.25], ["Te", "4b", 0.5, 0.5, 0.5]], "relaxed_in": "r²SCAN", "starting_structure": "a calculated one from the Materials Project", "slab": {"atoms": 42, "thickness_A": 22.0, "surface_cell": {"a": 6.28, "b": 6.28, "gamma": 90.0}}}, "ground_state": {"method": "r²SCAN", "program": "dft", "energy_above_hull_meV_per_atom": 0, "magnetic_order": "none"}, "notes_on_the_results": {"notes": ["The band edges in HSE06 rest on its gap for the crystal, of 0.99 eV. In our tests on eight semiconductors of Ru or Ir, HSE06's gaps were 0.3 eV wider than measured on average, and r²SCAN's were the nearer in six.", "The remaining notes are on the crystal's structure and ground state.", "Without spin–orbit coupling, a narrow gap in r²SCAN of a compound of Sb, Te, Hg or Tl can be too wide as well as too narrow."]}, "run_times": {"this_property": ["The learned potential PET-OMat, first guess at the structure, which DFT may not use (3 atoms): 7 s on 4 vCPUs (Intel Xeon).", "The learned potential PET-OMat, screening and relaxations of candidate slabs, 3 runs (at most 128 atoms): from 36 s (1 face) to 51 s (7 faces) on 16 vCPUs, summing to 2.1 min.", "r²SCAN relaxation in a fixed cell (21 atoms, 20 k-points, cell with vacuum, 5 steps): 89 s on 4 vCPUs (Intel Xeon 6975P-C).", "r²SCAN single point, 3 runs: from 9 s (6 atoms, 275 k-points) to 57 s (21 atoms, 35 k-points, cell with vacuum) on 4 vCPUs (AMD EPYC), summing to 79 s.", "r²SCAN relaxation in a fixed cell, 8 runs (cell with vacuum): from 13 s (12 atoms, 81 k-points, 4 steps) to 1.9 min (36 atoms, 45 k-points, 5 steps) on 16 vCPUs, summing to 4.8 min.", "r²SCAN relaxation in a fixed cell (12 atoms, 25 k-points, cell with vacuum, 4 steps): 28 s on 4 vCPUs (Intel Xeon).", "r²SCAN single point, 9 runs (cell with vacuum): from 18 s (30 atoms, 25 k-points) to 1.9 min (36 atoms, 104 k-points) on 16 vCPUs, summing to 6.8 min.", "r²SCAN single point, 10 runs: from 10 s (3 atoms, 490 k-points) to 2.7 min (6 atoms, 1,872 k-points) on 4 vCPUs (Intel Xeon), summing to 6.7 min.", "r²SCAN single point with band energies, 2 runs (cell with vacuum): 48 s (30 atoms, 35 k-points, bands at 26 k-points) and 59 s (42 atoms, 25 k-points, bands at 16 k-points) on 16 vCPUs (AMD EPYC).", "r²SCAN single point with band energies, 2 runs (3 atoms, bands at 1 k-point): 5 s (6×6×6 k-mesh) and 5 s (7×7×7 k-mesh) on 4 vCPUs (Intel Xeon).", "HSE06 single point with band energies (3 atoms, 6×6×6 k-mesh, bands at 1 k-point): 11 s on 16 vCPUs (AMD EPYC).", "HSE06 single point (3 atoms, 6×6×6 k-mesh): 7 s on 16 vCPUs (AMD EPYC).", "HSE06 single point, 4 runs (cell with vacuum): from 34 s (12 atoms, 25 k-points) to 1.7 min (24 atoms, 15 k-points) on 16 vCPUs (AMD EPYC), summing to 4.2 min.", "Together these used 6.0 vCPU-hours.", "These runs were for 4 cuts of its faces together."]}}